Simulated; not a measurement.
{"formula": "HfFeB2", "space_group": "Pnma", "property": "orbital make-up of the electronic states", "method": {"name": "r²SCAN, with Löwdin's projections of the states", "program": "our DFT code", "known_error": "In our tests on 61 crystals, our DFT code and VASP agreed within 0.05 eV on a centre and 1 point on a share nine times in ten, but another choice of orbitals often changes a share by 10 to 60% of itself, and typically moves a centre by 0.1 eV, or by 0.3 for an early metal's d and 0.7 for a metal's p."}, "notes": ["Our DFT code projects the states on free atoms' orbitals, made orthogonal by Löwdin's method, and our own script averages over energy, so counts and shares are approximate.", "A shell's centre is the mean energy of the middle 80% of its filled states, over all its element's atoms, and its marks are the means around their 10% and 90% points. Its count includes its share of the bonds, so a formally empty shell has one too.", "Energies are from the Fermi level, and states are counted down to −12 eV, or −17 for Hf 5d and B 2p. A shell may have gaps between its marks, so its centre is a mean and needn't be a level. Weight in a distant band can pull a mark far out, and the centre too.", "Densities of states are of both spins, and are converged to about 5%, except beside narrow peaks and in dips. Those at the Fermi level are averaged over about 0.1 eV, so beside a steep edge they take in its tail.", "The rest of the states lies in shells that aren't named, such as most elements' outer s, or in no orbital, as between the atoms. Most metals' empty p shells aren't projected on, so their neighbours' counts and shares take in part of that weight.", "These states are calculated without spin–orbit coupling, which would split Hf 5d.", "The remaining notes are on the crystal's structure and ground state.", "r²SCAN puts the magnetic metals Cr, Fe and Co too low in energy beside many of their compounds, so one that has been made can seem unstable, most of all where that element is among its competing phases.", "r²SCAN can give a metal moments that are too large, or that the real one lacks, and can choose the wrong order."], "structure": {"cell": {"a": 5.606, "b": 3.283, "c": 9.04}, "sites": [["Hf", "4c", 0.1252, 0.25, 0.1374], ["Fe", "4c", 0.1253, 0.25, 0.4427], ["B", "4c", 0.0315, 0.25, 0.6744], ["B", "4c", 0.2124, 0.25, 0.8356]], "relaxed_in": "r²SCAN", "starting_structure": "a calculated one from the Alexandria database"}, "values": {"filled_shells": {"Hf 5d": {"electrons_per_atom": 3.0, "centre_eV": -3.33, "lower_mark_eV": -8.5, "upper_mark_eV": -0.8}, "Fe 3d": {"electrons_per_atom": 6.7, "centre_eV": -2.88, "lower_mark_eV": -5.2, "upper_mark_eV": -1.0}, "B 2p": {"electrons_per_atom": 2.7, "centre_eV": -4.58, "lower_mark_eV": -8.8, "upper_mark_eV": -1.6}}, "states_at_the_fermi_level_per_eV_per_atom": 0.3, "mean_states_per_eV_per_atom_in_ranges_from_the_fermi_level": {"−1.5 to 0 eV": 0.44, "−0.3 to 0 eV": 0.24, "0 to 0.3 eV": 0.46, "0 to 1.5 eV": 0.49}, "shares_at_the_fermi_level_percent": {"Fe 3d": 54, "Hf 5d": 28, "B 2p": 14, "the rest": 4}, "states_at_the_fermi_level_per_eV_per_atom_of_its_element": {"Hf 5d": 0.33, "Fe 3d": 0.64, "B 2p": 0.084}}, "ground_state": {"method": "r²SCAN", "program": "our DFT code", "energy_above_hull_meV_per_atom": 159, "magnetic_order": "ferromagnetic"}, "notes_on_the_results": {"notes": ["Within 1.5 eV of the Fermi level the density of states, per eV and atom and averaged over about 0.1 eV, is highest (0.73) at −1.35 eV. Within 1.5 eV of the Fermi level it is lowest (0.22) at −0.25 eV."]}, "run_times": {"this_property": ["Our DFT code, r²SCAN single point with density of states (16 atoms, 308 k-points, 1,920-point k-mesh for the density of states, spin-polarised): 2.8 min on 16 vCPUs (Intel Xeon)."]}}